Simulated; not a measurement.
{"formula": "ScNiSb", "space_group": "P6_3/mmc", "property": "band gap", "method": {"name": "HSE06, without phonons or spin–orbit coupling", "program": "dft", "known_error": "In our tests HSE06 closed several narrow gaps, of up to 0.3 eV, and an optical one of 0.75 eV. A zero can also be false where the real crystal has a lower symmetry."}, "caution": "The crystal's structure or ground state is in some doubt; see the notes after the results.", "values": {"band_gap_eV": 0.0, "band_gap_with_spin_orbit_eV": null}, "measured": ["Measured on ScNiSb (F-43m): band gap 0.38 eV (Arrhenius fit of resistivity)."], "structure": {"cell": {"a": 4.189, "c": 14.616}, "sites": [["Sc", "2a", 0, 0, 0], ["Sc", "2b", 0, 0, 0.25], ["Ni", "4f", "1/3", "2/3", 0.158], ["Sb", "4f", "1/3", "2/3", 0.6169]], "relaxed_in": "r²SCAN", "starting_structure": "a guess, made by putting other elements into a known structure and scaling its cell"}, "ground_state": {"method": "r²SCAN", "program": "dft", "energy_above_hull_meV_per_atom": 209, "band_gap_eV": 0.0, "band_gap_with_spin_orbit_eV": 0.0, "magnetic_order": "none"}, "notes_on_the_results": {"notes": ["HSE06 with spin–orbit coupling wasn't run, since so plain a metal would have no gap with it either.", "The remaining notes are on the crystal's structure and ground state.", "The crystal's relaxation moved far from the starting structure.", "The crystal lies 209 meV per atom above another structure of this formula, one from the Materials Project in space group F-43m."]}, "run_times": {"this_property": ["HSE06 single point with band energies (12 atoms, 98 k-points, bands at 6 k-points): 56 s on 16 vCPUs (Intel Xeon)."]}}